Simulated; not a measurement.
{"formula": "BaSn2S3", "space_group": "P2_1/m", "property": "infrared spectrum", "method": {"name": "r²SCAN+rVV10, from the harmonic vibrations at Γ and the Born charges, with the response to a field in r²SCAN", "program": "dft", "known_error": "In our tests of r²SCAN on 200 measured infrared and Raman lines of 41 crystals, half of the frequencies were within 1.6% and nine in ten within 7%, soft ones worst, but no intensity was compared with a measurement."}, "notes": ["By symmetry, the optical modes are 30Ag + 24Bg, seen in Raman spectra alone; and 23Au + 28Bu, seen in infrared spectra alone.", "Only a few kinds of bond are examined in naming a mode's motion, so it may also stretch others.", "The lines are at their harmonic, transverse frequencies. Stability away from Γ wasn't calculated. Intensities are areas, averaged over directions and for a mole of the formula as it's written. A relative one has the largest as 100, and is null where symmetry forbids the line. Brackets give the direction of the field that is absorbed. Only the main shares of the kinetic energy are given.", "The values leave out spin–orbit coupling.", "The remaining notes are on the crystal's structure and ground state.", "The gap in r²SCAN+rVV10 is typically 20 to 30% too narrow, by our tests."], "caution": "The crystal's structure or ground state is in some doubt; see the notes after the results.", "structure": {"cell": {"a": 6.162, "b": 13.522, "c": 11.844, "beta": 100.9}, "sites": [["Ba", "2e", 0.1207, 0.25, 0.476], ["Ba", "4f", 0.2067, 0.0782, 0.871], ["Sn", "2e", 0.6169, 0.25, 0.7933], ["Sn", "2e", 0.8427, 0.25, 0.1009], ["Sn", "4f", 0.2212, 0.5511, 0.4488], ["Sn", "4f", 0.4547, 0.1142, 0.2266], ["S", "2e", 0.2484, 0.25, 0.0701], ["S", "2e", 0.5725, 0.25, 0.3785], ["S", "2e", 0.9597, 0.25, 0.7174], ["S", "4f", 0.0876, 0.0792, 0.2897], ["S", "4f", 0.2576, 0.6069, 0.0505], ["S", "4f", 0.408, 0.0714, 0.6138]], "relaxed_in": "r²SCAN+rVV10", "starting_structure": "a measured one from the Crystallography Open Database"}, "values": {"infrared_active_lines": 51, "strongest_line_cm-1": 165, "its_intensity_km_per_mol": 471, "total_intensity_km_per_mol": 2999, "highest_polar_longitudinal_frequency_cm-1": 333, "lines": [{"frequency_cm-1": 32, "symmetry": "Au (∥ b)", "relative_intensity": 3, "raman_active": false, "kinetic_energy": "Sn 54%, Ba 31%"}, {"frequency_cm-1": 37, "symmetry": "Bg", "relative_intensity": null, "raman_active": true, "kinetic_energy": "Sn 65%, Ba 19%, S 15%"}, {"frequency_cm-1": 38, "symmetry": "Au (∥ b)", "relative_intensity": 0, "raman_active": false, "kinetic_energy": "Sn 58%, Ba 31%"}, {"frequency_cm-1": 45, "symmetry": "Ag", "relative_intensity": null, "raman_active": true, "kinetic_energy": "Sn 75%"}, {"frequency_cm-1": 46, "symmetry": "Bu (⊥ b)", "relative_intensity": 1, "raman_active": false, "kinetic_energy": "Sn 62%, Ba 24%"}, {"frequency_cm-1": 50, "symmetry": "Ag", "relative_intensity": null, "raman_active": true, "kinetic_energy": "Sn 45%, Ba 39%, S 16%"}, {"frequency_cm-1": 51, "symmetry": "Au (∥ b)", "relative_intensity": 0, "raman_active": false, "kinetic_energy": "Sn 65%, S 18%, Ba 17%"}, {"frequency_cm-1": 51, "symmetry": "Bg", "relative_intensity": null, "raman_active": true, "kinetic_energy": "Sn 63%, Ba 24%"}, {"frequency_cm-1": 53, "symmetry": "Ag", "relative_intensity": null, "raman_active": true, "kinetic_energy": "Sn 44%, Ba 41%"}, {"frequency_cm-1": 55, "symmetry": "Ag", "relative_intensity": null, "raman_active": true, "kinetic_energy": "Sn 63%, Ba 20%, S 17%"}, {"frequency_cm-1": 55, "symmetry": "Au (∥ b)", "relative_intensity": 0, "raman_active": false, "kinetic_energy": "Sn 56%, Ba 31%"}, {"frequency_cm-1": 56, "symmetry": "Bu (⊥ b)", "relative_intensity": 2, "raman_active": false, "kinetic_energy": "Sn 66%, S 17%, Ba 17%"}, {"frequency_cm-1": 57, "symmetry": "Bg", "relative_intensity": null, "raman_active": true, "kinetic_energy": "Sn 77%"}, {"frequency_cm-1": 58, "symmetry": "Bu (⊥ b)", "relative_intensity": 0, "raman_active": false, "kinetic_energy": "Sn 46%, Ba 41%"}, {"frequency_cm-1": 60, "symmetry": "Bg", "relative_intensity": null, "raman_active": true, "kinetic_energy": "Sn 58%, Ba 31%"}, {"frequency_cm-1": 61, "symmetry": "Ag", "relative_intensity": null, "raman_active": true, "kinetic_energy": "Ba 55%, Sn 34%"}, {"frequency_cm-1": 62, "symmetry": "Bg", "relative_intensity": null, "raman_active": true, "kinetic_energy": "Sn 56%, Ba 35%"}, {"frequency_cm-1": 63, "symmetry": "Au (∥ b)", "relative_intensity": 0, "raman_active": false, "kinetic_energy": "Sn 79%"}, {"frequency_cm-1": 64, "symmetry": "Ag", "relative_intensity": null, "raman_active": true, "kinetic_energy": "Ba 61%, Sn 31%"}, {"frequency_cm-1": 65, "symmetry": "Bu (⊥ b)", "relative_intensity": 0, "raman_active": false, "kinetic_energy": "Sn 53%, Ba 31%, S 16%"}, {"frequency_cm-1": 67, "symmetry": "Ag", "relative_intensity": null, "raman_active": true, "kinetic_energy": "Sn 59%, Ba 29%"}, {"frequency_cm-1": 67, "symmetry": "Au (∥ b)", "relative_intensity": 0, "raman_active": false, "kinetic_energy": "Sn 51%, Ba 38%"}, {"frequency_cm-1": 69, "symmetry": "Bu (⊥ b)", "relative_intensity": 0, "raman_active": false, "kinetic_energy": "Sn 75%"}, {"frequency_cm-1": 71, "symmetry": "Bg", "relative_intensity": null, "raman_active": true, "kinetic_energy": "Sn 48%, Ba 43%"}, {"frequency_cm-1": 73, "symmetry": "Bu (⊥ b)", "relative_intensity": 2, "raman_active": false, "kinetic_energy": "Ba 58%, Sn 30%"}, {"frequency_cm-1": 75, "symmetry": "Bg", "relative_intensity": null, "raman_active": true, "kinetic_energy": "Sn 80%"}, {"frequency_cm-1": 75, "symmetry": "Au (∥ b)", "relative_intensity": 3, "raman_active": false, "kinetic_energy": "Sn 56%, Ba 36%"}, {"frequency_cm-1": 79, "symmetry": "Ag", "relative_intensity": null, "raman_active": true, "kinetic_energy": "Sn 74%"}, {"frequency_cm-1": 82, "symmetry": "Bu (⊥ b)", "relative_intensity": 0, "raman_active": false, "kinetic_energy": "Sn 60%, Ba 24%, S 16%"}, {"frequency_cm-1": 82, "symmetry": "Bg", "relative_intensity": null, "raman_active": true, "kinetic_energy": "Ba 50%, Sn 44%"}, {"frequency_cm-1": 82, "symmetry": "Ag", "relative_intensity": null, "raman_active": true, "kinetic_energy": "Sn 58%, Ba 29%"}, {"frequency_cm-1": 84, "symmetry": "Au (∥ b)", "relative_intensity": 0, "raman_active": false, "kinetic_energy": "Sn 62%, Ba 23%"}, {"frequency_cm-1": 84, "symmetry": "Ag", "relative_intensity": null, "raman_active": true, "kinetic_energy": "Sn 60%, Ba 24%, S 16%"}, {"frequency_cm-1": 85, "symmetry": "Bg", "relative_intensity": null, "raman_active": true, "kinetic_energy": "Sn 46%, Ba 44%"}, {"frequency_cm-1": 85, "symmetry": "Bu (⊥ b)", "relative_intensity": 0, "raman_active": false, "kinetic_energy": "Ba 60%, Sn 29%"}, {"frequency_cm-1": 90, "symmetry": "Au (∥ b)", "relative_intensity": 0, "raman_active": false, "kinetic_energy": "Sn 64%, Ba 19%, S 17%"}, {"frequency_cm-1": 93, "symmetry": "Bu (⊥ b)", "relative_intensity": 7, "raman_active": false, "kinetic_energy": "Ba 52%, Sn 37%"}, {"frequency_cm-1": 93, "symmetry": "Bg", "relative_intensity": null, "raman_active": true, "kinetic_energy": "Sn 47%, Ba 40%"}, {"frequency_cm-1": 97, "symmetry": "Au (∥ b)", "relative_intensity": 5, "raman_active": false, "kinetic_energy": "Ba 48%, Sn 41%"}, {"frequency_cm-1": 98, "symmetry": "Bu (⊥ b)", "relative_intensity": 2, "raman_active": false, "kinetic_energy": "Sn 55%, Ba 27%, S 18%"}, {"frequency_cm-1": 101, "symmetry": "Ag", "relative_intensity": null, "raman_active": true, "kinetic_energy": "Ba 62%, Sn 31%"}, {"frequency_cm-1": 104, "symmetry": "Ag", "relative_intensity": null, "raman_active": true, "kinetic_energy": "Sn 47%, Ba 39%"}, {"frequency_cm-1": 106, "symmetry": "Bg", "relative_intensity": null, "raman_active": true, "kinetic_energy": "Ba 63%, Sn 28%"}, {"frequency_cm-1": 106, "symmetry": "Bu (⊥ b)", "relative_intensity": 7, "raman_active": false, "kinetic_energy": "Sn 68%, S 18%"}, {"frequency_cm-1": 110, "symmetry": "Ag", "relative_intensity": null, "raman_active": true, "kinetic_energy": "Sn 78%"}, {"frequency_cm-1": 113, "symmetry": "Au (∥ b)", "relative_intensity": 10, "raman_active": false, "kinetic_energy": "Ba 57%, Sn 27%, S 16%"}, {"frequency_cm-1": 116, "symmetry": "Bu (⊥ b)", "relative_intensity": 5, "raman_active": false, "kinetic_energy": "Sn 61%, Ba 31%"}, {"frequency_cm-1": 120, "symmetry": "Ag", "relative_intensity": null, "raman_active": true, "kinetic_energy": "Sn 69%, Ba 21%"}, {"frequency_cm-1": 120, "symmetry": "Bu (⊥ b)", "relative_intensity": 4, "raman_active": false, "kinetic_energy": "Sn 79%"}, {"frequency_cm-1": 127, "symmetry": "Bg", "relative_intensity": null, "raman_active": true, "kinetic_energy": "Sn 85%"}, {"frequency_cm-1": 133, "symmetry": "Ag", "relative_intensity": null, "raman_active": true, "kinetic_energy": "Sn 77%, S 17%"}, {"frequency_cm-1": 138, "symmetry": "Bg", "relative_intensity": null, "raman_active": true, "kinetic_energy": "S 86%"}, {"frequency_cm-1": 140, "symmetry": "Au (∥ b)", "relative_intensity": 36, "raman_active": false, "kinetic_energy": "S 79%"}, {"frequency_cm-1": 152, "symmetry": "Ag", "relative_intensity": null, "raman_active": true, "kinetic_energy": "S 84%"}, {"frequency_cm-1": 153, "symmetry": "Au (∥ b)", "relative_intensity": 11, "raman_active": false, "kinetic_energy": "S 77%, Sn 20%"}, {"frequency_cm-1": 155, "symmetry": "Bg", "relative_intensity": null, "raman_active": true, "kinetic_energy": "S 89%"}, {"frequency_cm-1": 156, "symmetry": "Bu (⊥ b)", "relative_intensity": 11, "raman_active": false, "kinetic_energy": "S 84%"}, {"frequency_cm-1": 164, "symmetry": "Ag", "relative_intensity": null, "raman_active": true, "kinetic_energy": "S 87%"}, {"frequency_cm-1": 165, "symmetry": "Bu (⊥ b)", "relative_intensity": 100, "raman_active": false, "kinetic_energy": "S 78%"}, {"frequency_cm-1": 174, "symmetry": "Ag", "relative_intensity": null, "raman_active": true, "kinetic_energy": "S 87%"}, {"frequency_cm-1": 174, "symmetry": "Bu (⊥ b)", "relative_intensity": 3, "raman_active": false, "kinetic_energy": "S 91%"}, {"frequency_cm-1": 177, "symmetry": "Au (∥ b)", "relative_intensity": 3, "raman_active": false, "kinetic_energy": "S 88%"}, {"frequency_cm-1": 178, "symmetry": "Bu (⊥ b)", "relative_intensity": 65, "raman_active": false, "kinetic_energy": "S 88%"}, {"frequency_cm-1": 179, "symmetry": "Bg", "relative_intensity": null, "raman_active": true, "kinetic_energy": "S 93%"}, {"frequency_cm-1": 185, "symmetry": "Bg", "relative_intensity": null, "raman_active": true, "kinetic_energy": "S 92%", "motion": "stretches Sn–S"}, {"frequency_cm-1": 187, "symmetry": "Au (∥ b)", "relative_intensity": 19, "raman_active": false, "kinetic_energy": "S 92%"}, {"frequency_cm-1": 188, "symmetry": "Ag", "relative_intensity": null, "raman_active": true, "kinetic_energy": "S 89%"}, {"frequency_cm-1": 194, "symmetry": "Bu (⊥ b)", "relative_intensity": 37, "raman_active": false, "kinetic_energy": "S 89%"}, {"frequency_cm-1": 197, "symmetry": "Ag", "relative_intensity": null, "raman_active": true, "kinetic_energy": "S 90%", "motion": "stretches Sn–S"}, {"frequency_cm-1": 197, "symmetry": "Bg", "relative_intensity": null, "raman_active": true, "kinetic_energy": "S 91%"}, {"frequency_cm-1": 199, "symmetry": "Au (∥ b)", "relative_intensity": 59, "raman_active": false, "kinetic_energy": "S 89%", "motion": "stretches Sn–S"}, {"frequency_cm-1": 202, "symmetry": "Au (∥ b)", "relative_intensity": 20, "raman_active": false, "kinetic_energy": "S 95%", "motion": "stretches Sn–S"}, {"frequency_cm-1": 207, "symmetry": "Au (∥ b)", "relative_intensity": 32, "raman_active": false, "kinetic_energy": "S 89%", "motion": "stretches Sn–S"}, {"frequency_cm-1": 208, "symmetry": "Bg", "relative_intensity": null, "raman_active": true, "kinetic_energy": "S 94%", "motion": "stretches Sn–S"}, {"frequency_cm-1": 209, "symmetry": "Bu (⊥ b)", "relative_intensity": 14, "raman_active": false, "kinetic_energy": "S 89%", "motion": "stretches Sn–S"}, {"frequency_cm-1": 213, "symmetry": "Bg", "relative_intensity": null, "raman_active": true, "kinetic_energy": "S 93%", "motion": "stretches Sn–S"}, {"frequency_cm-1": 213, "symmetry": "Ag", "relative_intensity": null, "raman_active": true, "kinetic_energy": "S 88%"}, {"frequency_cm-1": 214, "symmetry": "Au (∥ b)", "relative_intensity": 5, "raman_active": false, "kinetic_energy": "S 84%, Sn 15%", "motion": "stretches Sn–S"}, {"frequency_cm-1": 215, "symmetry": "Bu (⊥ b)", "relative_intensity": 0, "raman_active": false, "kinetic_energy": "S 85%"}, {"frequency_cm-1": 219, "symmetry": "Ag", "relative_intensity": null, "raman_active": true, "kinetic_energy": "S 88%", "motion": "stretches Sn–S"}, {"frequency_cm-1": 222, "symmetry": "Bu (⊥ b)", "relative_intensity": 37, "raman_active": false, "kinetic_energy": "S 90%", "motion": "stretches Sn–S"}, {"frequency_cm-1": 222, "symmetry": "Bg", "relative_intensity": null, "raman_active": true, "kinetic_energy": "S 88%", "motion": "stretches Sn–S"}, {"frequency_cm-1": 223, "symmetry": "Ag", "relative_intensity": null, "raman_active": true, "kinetic_energy": "S 92%", "motion": "stretches Sn–S"}, {"frequency_cm-1": 231, "symmetry": "Ag", "relative_intensity": null, "raman_active": true, "kinetic_energy": "S 88%", "motion": "stretches Sn–S"}, {"frequency_cm-1": 232, "symmetry": "Au (∥ b)", "relative_intensity": 9, "raman_active": false, "kinetic_energy": "S 83%, Sn 16%", "motion": "stretches Sn–S"}, {"frequency_cm-1": 235, "symmetry": "Au (∥ b)", "relative_intensity": 0, "raman_active": false, "kinetic_energy": "S 82%, Sn 18%", "motion": "stretches Sn–S"}, {"frequency_cm-1": 238, "symmetry": "Bu (⊥ b)", "relative_intensity": 13, "raman_active": false, "kinetic_energy": "S 85%", "motion": "stretches Sn–S"}, {"frequency_cm-1": 238, "symmetry": "Ag", "relative_intensity": null, "raman_active": true, "kinetic_energy": "S 91%", "motion": "stretches Sn–S"}, {"frequency_cm-1": 239, "symmetry": "Bg", "relative_intensity": null, "raman_active": true, "kinetic_energy": "S 86%", "motion": "stretches Sn–S"}, {"frequency_cm-1": 249, "symmetry": "Bu (⊥ b)", "relative_intensity": 10, "raman_active": false, "kinetic_energy": "S 86%", "motion": "stretches Sn–S"}, {"frequency_cm-1": 250, "symmetry": "Ag", "relative_intensity": null, "raman_active": true, "kinetic_energy": "S 84%, Sn 16%", "motion": "stretches Sn–S"}, {"frequency_cm-1": 253, "symmetry": "Bu (⊥ b)", "relative_intensity": 61, "raman_active": false, "kinetic_energy": "S 86%", "motion": "stretches Sn–S"}, {"frequency_cm-1": 258, "symmetry": "Bg", "relative_intensity": null, "raman_active": true, "kinetic_energy": "S 86%", "motion": "stretches Sn–S"}, {"frequency_cm-1": 259, "symmetry": "Ag", "relative_intensity": null, "raman_active": true, "kinetic_energy": "S 87%", "motion": "stretches Sn–S"}, {"frequency_cm-1": 265, "symmetry": "Au (∥ b)", "relative_intensity": 0, "raman_active": false, "kinetic_energy": "S 85%", "motion": "stretches Sn–S"}, {"frequency_cm-1": 265, "symmetry": "Bu (⊥ b)", "relative_intensity": 4, "raman_active": false, "kinetic_energy": "S 85%", "motion": "stretches Sn–S"}, {"frequency_cm-1": 272, "symmetry": "Bu (⊥ b)", "relative_intensity": 3, "raman_active": false, "kinetic_energy": "S 83%, Sn 16%", "motion": "stretches Sn–S"}, {"frequency_cm-1": 273, "symmetry": "Au (∥ b)", "relative_intensity": 0, "raman_active": false, "kinetic_energy": "S 84%, Sn 16%", "motion": "stretches Sn–S"}, {"frequency_cm-1": 273, "symmetry": "Ag", "relative_intensity": null, "raman_active": true, "kinetic_energy": "S 87%", "motion": "stretches Sn–S"}, {"frequency_cm-1": 275, "symmetry": "Bg", "relative_intensity": null, "raman_active": true, "kinetic_energy": "S 83%, Sn 16%", "motion": "stretches Sn–S"}, {"frequency_cm-1": 279, "symmetry": "Bg", "relative_intensity": null, "raman_active": true, "kinetic_energy": "S 85%", "motion": "stretches Sn–S"}, {"frequency_cm-1": 281, "symmetry": "Bu (⊥ b)", "relative_intensity": 9, "raman_active": false, "kinetic_energy": "S 84%", "motion": "stretches Sn–S"}, {"frequency_cm-1": 289, "symmetry": "Ag", "relative_intensity": null, "raman_active": true, "kinetic_energy": "S 85%", "motion": "stretches Sn–S"}, {"frequency_cm-1": 319, "symmetry": "Bu (⊥ b)", "relative_intensity": 21, "raman_active": false, "kinetic_energy": "S 82%, Sn 18%", "motion": "stretches Sn–S"}, {"frequency_cm-1": 319, "symmetry": "Ag", "relative_intensity": null, "raman_active": true, "kinetic_energy": "S 82%, Sn 18%", "motion": "stretches Sn–S"}]}, "ground_state": {"method": "r²SCAN+rVV10", "program": "dft", "energy_above_hull_meV_per_atom": 0, "magnetic_order": "none"}, "notes_on_the_results": {"notes": ["The Born charges, as means over directions and each element's atoms, are 2.95 for Ba, 2.82 for Sn and −2.86 for S. A line's dipole needn't follow from the mean Born charges, since their principal values run from 2.30 to 3.37 for Ba, from 1.70 to 3.87 for Sn and from −3.84 to −1.62 for S.", "The remaining notes are on the crystal's structure and ground state.", "Learned potentials relaxed some other structures of this formula and put them higher, and DFT didn't calculate them, so one may still be lower."]}, "run_times": {"this_property": ["r²SCAN+rVV10 finite-difference Γ-point phonons with their ground state (36 atoms, 20 k-points): 11 min on 16 vCPUs (AMD EPYC).", "r²SCAN DFPT permittivity and Born charges with their ground state (36 atoms, 20 k-points, further k-points of its own for the field's response): 2.1 min on 16 vCPUs (AMD EPYC).", "Together these used 3.4 vCPU-hours."]}}